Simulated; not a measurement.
{"formula": "FePd3", "space_group": "I4/mmm", "property": "Bader charges", "method": {"name": "r²SCAN, with Bader's analysis of the density", "program": "our DFT code", "known_error": "In our tests on over 100 crystals, our DFT code's and VASP's mean charges of an element differed by 0.01 e in the median, and by about 0.3 e at most, in perchlorates, where our DFT code's match a calculation with all the electrons."}, "notes": ["A Bader charge is not an oxidation state: in a salt it's usually smaller, and in an alloy it also counts how the atoms share the space.", "Our own script averages the atoms' charges, and gives any maximum of the density on a bond between two like atoms of a non-metal or metalloid to those atoms.", "Electrons between the atoms, as in an electride, count as an atom's unless the density has a maximum there.", "The remaining notes are on the crystal's structure and ground state.", "r²SCAN puts the magnetic metals Cr, Fe and Co too low in energy beside many of their compounds, so one that has been made can seem unstable, most of all where that element is among its competing phases.", "r²SCAN can give a metal moments that are too large, or that the real one lacks, and can choose the wrong order."], "caution": "The crystal's structure or ground state is in some doubt; see the notes after the results.", "structure": {"cell": {"a": 3.883, "c": 7.633}, "sites": [["Fe", "2a", 0, 0, 0], ["Pd", "2b", 0, 0, 0.5], ["Pd", "4d", 0, 0.5, 0.25]], "relaxed_in": "r²SCAN", "starting_structure": "a calculated one from the Open Quantum Materials Database"}, "values": {"mean_charges_e": {"Fe": 0.83, "Pd": -0.28}, "mean_basin_volumes_Å3": {"Fe": 10.8, "Pd": 15.6}}, "ground_state": {"method": "r²SCAN", "program": "our DFT code", "energy_above_hull_meV_per_atom": 6, "magnetic_order": "ferromagnetic"}, "notes_on_the_results": {"notes": ["The remaining notes are on the crystal's structure and ground state.", "The crystal's relaxation began in space group Fm-3m with 4 atoms in the primitive cell, and didn't keep that symmetry.", "Another structure of this formula, one built by analogy with a form of MnPd₃, in space group I4/mmm too but with its atoms arranged differently, lies 6 meV per atom below the crystal."]}, "run_times": {"this_property": ["Our DFT code, r²SCAN single point with Bader charges (8 atoms, 810 k-points, spin-polarised): 2.4 min on 4 vCPUs (Intel Xeon)."]}}